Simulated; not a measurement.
{"formula": "Fe3NiPt4", "space_group": "Pmma", "property": "magnetocrystalline anisotropy and orbital moments", "method": {"name": "r²SCAN with spin–orbit coupling, in the projected form, by second variation, summed by tetrahedra, without the spins' canting", "program": "dft", "known_error": "On 20 ferromagnetic metals in our tests, given their measured structures and orders, it had the measured easy direction for 16 and the anisotropy constant within a factor of two for 10, but another order can reverse its sign. r²SCAN has no unique form for spins that can tilt. On 60 random magnets with small cells, in the DFT code but with smearing, older PAW data and coarser k-meshes, the spin–orbit part in its multicollinear form, which we trust less, differed from the projected form's by a median of 21%, and had the other sign for 6."}, "notes": ["The anisotropy field is 2K/M, the magnetic hardness is √(K/μ₀M²), and the bound on the energy product is for a coercivity as large as that field.", "With so heavy an element, second variation can be a third off a self-consistent result.", "The anisotropy is for 0 K, and includes the dipolar energy. We haven't tested the orbital moments against measurements.", "An element's sites are numbered as they come in the structure.", "The remaining notes are on the crystal's structure and ground state.", "r²SCAN puts the magnetic metals Cr, Fe and Co too low in energy beside many of their compounds, so one that has been made can seem unstable, most of all where that element is among its competing phases.", "r²SCAN can give a metal moments that are too large, or that the real one lacks, and can choose the wrong order."], "structure": {"cell": {"a": 8.7, "b": 5.483, "c": 4.6}, "sites": [["Fe", "2a", 0, 0, 0], ["Fe", "2e", 0.25, 0, 0.346], ["Fe", "2f", 0.25, 0.5, 0.3414], ["Ni", "2b", 0, 0.5, 0], ["Pt", "4h", 0, 0.2503, 0.5], ["Pt", "4k", 0.25, 0.2536, 0.8588]], "relaxed_in": "r²SCAN", "starting_structure": "a calculated one from the Alexandria database"}, "values": {"anisotropy_constant_MJ_per_m3": 1.12, "anisotropy_energy_meV_per_magnetic_atom": 0.19, "easy_axis": "a", "hard_axis": "b", "direction_is_clear_of_the_k_point_error": true, "anisotropy_field_T": 2.2, "magnetic_hardness_parameter": 0.93, "bound_on_the_energy_product_kJ_per_m3": 322, "spin_magnetisation_T": 1.27, "orbital_moments_μB": {"spins along a": {"Fe1": 0.071, "Fe2": 0.071, "Fe3": 0.083, "Ni": 0.028, "Pt1": 0.077, "Pt2": 0.089}, "spins along c": {"Fe1": 0.076, "Fe2": 0.063, "Fe3": 0.062, "Ni": 0.036, "Pt1": 0.087, "Pt2": 0.081}}}, "ground_state": {"method": "r²SCAN", "program": "dft", "energy_above_hull_meV_per_atom": 25, "magnetic_order": "ferromagnetic"}, "notes_on_the_results": {"notes": ["Spin–orbit coupling is added to the collinear state by second variation. In r²SCAN the spin moments within atomic spheres are Fe1 3.28, Fe2 3.31, Fe3 3.36, Ni 0.91, Pt1 0.38, Pt2 0.43 μB. The magnetic atoms are taken to be those of Fe1, Fe2, Fe3 and Ni.", "The easiest direction is a. Spins along c cost 0.192 meV per magnetic atom more, and along b, the hardest, 0.775. The barrier between the first two is K = 1.12 MJ/m³, to within about 0.18 from the k-points and how they are summed.", "In meV per magnetic atom, the energy along c less that along a is made of +0.123 from spin–orbit coupling in second variation with smearing, +0.061 from removing the smearing and +0.009 from the dipolar fields between the atoms (without a sample's shape). Half the change in each element's spin–orbit energy is Fe +0.190, Ni +0.062, Pt −0.192. That splits what two elements cause together equally between them, and would add up to the first part if second order were exact. Here the shares add up to +0.061, which is far from it, so they are at best a rough guide to which element causes the anisotropy.", "Orbital moments are means over a site's atoms, projected on orthogonalised (Löwdin) atomic orbitals, in second variation, and positive where parallel to the atom's spin.", "The dipolar part is summed over the spin density of the run without spin–orbit coupling. It leaves out each atom's field on itself, taking an atom to be all the points that lie nearest to it.", "In its projected form, r²SCAN sees the spin density only along the direction that is being tested, so a tilt of the spins away from that direction has no exchange field. Symmetry lets the spins cant when they lie along some of these directions. The projected form leaves out the energy of that canting, which can exceed the whole anisotropy, and reverse its sign.", "The finest k-mesh has 5,184 points. The directions' energies are summed on it by tetrahedra, which have no smearing but converge more slowly with the k-mesh. The density, the spin and orbital moments and the elements' shares have a Gaussian smearing of 0.1 eV. The PAW data and the cutoff, of 627 eV, are the defaults of the DFT code."]}, "run_times": {"this_property": ["r²SCAN single point (16 atoms, 192 k-points, spin-polarised): 2.2 min on 8 vCPUs (Intel Xeon).", "NumPy and SciPy, dipolar sum over the spin density: 21 s on 8 vCPUs (Intel Xeon).", "r²SCAN single point with force-theorem magnetic anisotropy, continued from the converged state, 2 runs (16 atoms, 192 k-points, spin-polarised): 16 min (1,536-point k-mesh for the non-self-consistent bands) and 30 min (5,184-point k-mesh for the non-self-consistent bands) on 8 vCPUs (Intel Xeon).", "Together these used 6.6 vCPU-hours."]}}